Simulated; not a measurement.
{"formula": "La3Mg", "space_group": "Pm-3m", "property": "plasma frequency and Fermi velocity", "method": {"name": "r²SCAN", "program": "The DFT code and BoltzTraP2 26.3.1", "known_error": "In our tests on 28 metals, its plasma frequencies missed the measured ones by 13% in the median and were mostly too high, most of all in the magnets Fe and FeSn, at 1.7 and 2.6 times the measured."}, "notes": ["BoltzTraP2 interpolated the bands from 1274 irreducible k-points. The sums over the Fermi surface are at 300 K, without spin–orbit coupling, averaged over magnetic domains. The plasma frequency is Drude's, unscreened. All electrons are taken to have one mean free path λ, which isn't calculated. Correlations that make electrons heavier are left out.", "These are the figures of the magnetic order that is given, and can change much with that order."], "caution": "The crystal's structure or ground state is in some doubt; see the notes after the results.", "values": {"plasma_frequency_eV": 4.0, "rms_fermi_velocity_1e5_m_per_s": 4.38, "resistivity_times_mean_free_path_1e-16_ohm_m2": 14.0}, "structure": {"cell": {"a": 5.131}, "sites": [["La", "3c", 0, 0.5, 0.5], ["Mg", "1a", 0, 0, 0]], "relaxed_in": "r²SCAN", "starting_structure": "a calculated one from the Materials Project"}, "ground_state": {"method": "r²SCAN", "program": "dft", "energy_above_hull_meV_per_atom": 38, "magnetic_order": "antiferromagnetic", "kind_of_order_is_decided_in_this_method": false}, "notes_on_the_results": {"notes": ["On their own k-mesh, these sums have 1.08 states per eV and atom at the Fermi level.", "The remaining notes are on the crystal's structure and ground state.", "Another structure of this formula, one built by analogy with a form of Tb₃Mg, in space group P4/mmm, lies 33 meV per atom below the crystal.", "The magnetic order is undecided, since the lowest states are too close to rank with confidence. DFT often gives a metal weak moments that the real one lacks, so this one's may not be real."]}, "run_times": {"this_property": ["r²SCAN single point with band energies, 10 runs (8 atoms, 1,024 k-points, spin-polarised): from 34 s (bands at 40 k-points) to 87 s (bands at 320 k-points) on 16 vCPUs, summing to 8.7 min.", "BoltzTraP2, band interpolation and Boltzmann transport, 5 runs (8 atoms, 18 bands): from 4 s (90 irreducible k-points) to 18 s (1,274 irreducible k-points) on 4 vCPUs (AMD EPYC), summing to 40 s.", "Together these used 2.4 vCPU-hours."]}}